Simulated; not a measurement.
{"title": "H₂O breaking the C–C back bond of (*C)₃CH, on diamond(111), with one H on each top C atom", "sort": "cleavage of a back bond", "process": "chemical etching, by neutral molecules or atoms in a vacuum, with no ions, light or solvent", "equation": "(*C)₃CH + H₂O(g) → (*C)₂CH(OH) + *CH", "notation": "A star marks an atom that is bound to the rest of the solid, a dot a dangling bond, and (g) one molecule or atom in the gas.", "surface": "diamond(111), with one H on each top C atom.", "molecules": ["H₂O, water"], "series": [{"series": "A molecule breaks one of a surface atom's bonds (the proton's relay: none; the surface: diamond(111), with one H on each top C atom; the site: 1; the bond: to *C (a back bond); the atom's end groups: H; the atom's bonds to the solid: 3)", "what_changes": "the etchant", "here": "H₂O"}, {"series": "A molecule breaks one of a surface atom's bonds (the etchant: H₂O; the proton's relay: none; the atom's end groups: H; the atom's bonds to the solid: 3; the kind of bond: one to the solid)", "what_changes": "the surface and its site, and where an atom has unlike bonds the one that breaks", "here": "diamond(111), with one H on each top C atom; site 1; (*C)₃CH; bond to *C (a back bond)"}], "method": {"slab": "The slab was cut from the bulk crystal, with 3 bilayers and an H-capped back. The lowest bilayer and its H are held. For this record DFT relaxed all but the 48 held atoms of the slab's 128 (C₉₆H₃₂), in a periodic cell of 10.06 by 10.06 Å at 120° (0.88 nm²) that is 22.5 Å high. The cell's sides and the held atoms' places were set beforehand, with our DFT code, another plane-wave PAW code.", "dft": "Plane-wave PAW DFT in VASP 6.6.1, with a cutoff of 500 eV, a 2×2 mesh of k-points shifted from Γ by 0.5 and 0.5 of a step, Gaussian smearing of 0.01 eV and a dipole correction. Each gas is one molecule in a box, at the same cutoff. The PAW datasets are VASP's C_GW_new, H_GW and O_GW_new, whose projectors are applied in real space on slabs. Structures were converged on r²SCAN+rVV10's own forces, to 0.03 eV/Å unless a doubt says otherwise, by our optimiser, in which a learned potential only chooses the next point. Each energy is then a single point from a fresh start, with its total moment held at a whole number. Where a closed shell on a slab had orbitals that polarise easily, or a narrow gap, a start with opposed moments was tried too, and a triplet if that won, if the gap was narrow or, in r²SCAN+rVV10, if one atom had filled and empty levels close together. A molecule with a small gap was tried at other total moments. Other methods began from r²SCAN+rVV10's moments, and on a slab kept an open shell's total. The lowest state is given, and that search can miss a lower one. The values in HSE06-D3(BJ), rev-vdW-DF2 and RPBE are such single points on r²SCAN+rVV10's structures, and not those methods' own minima or saddles. RPBE has no dispersion term, so can put a state that dispersion binds, as it does a large adsorbed molecule, far too high. Short launches in RPBE start each run, seed its spins, and print the charges of r²SCAN+rVV10's orbitals, which they then hold still. Their energies and forces, of which VASP can warn, aren't used. HSE06's exact exchange is on VASP's coarser grid (PRECFOCK = Fast), which by an estimate puts about 1% of such cases off by 0.02 to 0.05 eV, or over 10% of a small value.", "search": "Paths were searched with the potential PET-MAD (PET-MAD-S 1.6, learned from r²SCAN without spin), with D3(BJ) added. From 3 choices of reacting atoms it relaxed 295 poses with the bonds half made, tried to climb from 13 of them to saddles, and drove the bonds from 78 other starts, and found 3 paths, repeats included. One of the lowest paths was then tried in DFT. Each saddle has a negative curvature in DFT, and was followed down on both sides. A lower path, or another reaction altogether, may exist. Any barrier between the gas and the path's start wasn't searched for in DFT. Beside those counts, a second search from 31 new starts, with another learned potential, offered DFT no further path. The lowest product was also sought by a second search, from new starts.", "clusters": "A value “on a cluster” is the slab's in HSE06-D3(BJ), plus the named method's less HSE06-D3(BJ)'s on C7H18O, which is cut from each structure around the reacting atoms, with H on its 13 cut bonds. A gas is its own cluster. Those runs are PySCF's, all-electron and scalar-relativistic (X2C), with density fitting and no counterpoise correction. The functionals are in x2c-TZVPPall with added diffuse functions, and the VV10 and rVV10 terms are evaluated on densities that were converged without them. CCSD(T) is on restricted Hartree–Fock orbitals in x2c-TZVPPall, with a frozen core, and without the empty natural orbitals that MP2 and HSE06 hardly fill. MP2 adds those orbitals and the step to x2c-QZVPPall with diffuse functions, without extrapolating. Whatever the cluster leaves out, such as most of a molecule's binding by dispersion, stays the hybrid's. As a test of the cut, the change from r²SCAN+rVV10 to HSE06-D3(BJ) in the barrier differs by 0.08 eV between cluster and slab, or 1% of that value. In six steps of deposition, ωB97M-V's values on a cluster lay a mean 0.07 eV (6%) from its values on the whole slab in our DFT code, mostly binding more, and 0.19 eV (25%) for one adsorption.", "zero_point_terms": "They are harmonic, from the vibrations of 13 atoms at and around the reacting bonds, with all the others held. DFT's are from central differences of 0.03 Å, which soften the turning of an X–H, so that a free H₂'s or HF's reads up to about 200i cm⁻¹. "}, "known_errors": ["Where 17 saddles from the same search were set against experiments, mostly for small molecules on silicon and metals, r²SCAN+rVV10's energy from the gas was off by 0.38 eV on average (70% of their mean size), and too low in 16. Against seven measured activation energies of eliminations from silanes, halodisilanes and germanes in the gas, r²SCAN+rVV10 with zero-point terms was off by 0.18 eV on average (8%), and missed our mark on the changes between like reactions (0.28 eV off, or about 100% of their mean size). On those molecules ωB97M-V (7%) and CCSD(T) (5%) met our marks. The highest step of one atom's removal didn't predict the measured activation energies of eight whole etches of Si and SiO₂, and missed our mark. Three of those, all by halogens or their atoms, had a stage for which no path to a stable product was found, and the other five were off by 0.8 eV on average (about 80%). These checks, and any counts of repeated searches, are from calculations in our DFT code, another code. The quickest 26 of 28 steps that were searched afresh in both codes had the same sort of outcome, though in one a search found only a part of the path. Their r²SCAN+rVV10 barriers and other energies differed by a mean 0.018 eV (under 2%), and by at most 0.05 eV but for two reaction energies (0.13 and 0.28 eV), whose searches probably found different products. The other 2 weren't compared.", "In a random 44 steps with a whole barrier, a harder search from another seed moved that by a mean 0.04 eV (3%), and lowered no highest saddle by over 0.05 eV, but in two it found only a barrier 0.3 or 0.5 eV (5 or 48%) higher. Of eight with a partial or stray path, it lowered one by 1.05 eV (75% of those barriers' mean). Of 11 with no barrier, it gave a saddle in one. ", "Energies are electronic ones, extrapolated to no smearing, with no zero-point, thermal or entropy terms and no spin–orbit coupling. They hold for this slab and coverage, and the slab's size wasn't varied for this case."], "reacting_bonds": {"mechanism_searched": "The reacting C atom gains OH, and the C atom from which it parts gains H.", "site_and_mechanism": "directly", "bonds_to_form": ["C81–O129", "C65–H130"], "bonds_to_break": ["O129–H130", "C81–C65"]}, "outcome": "One saddle was found on the path.", "values": [{"quantity": "barrier", "definition": "The energy of the saddle less that of the path's start.", "eV": {"r²SCAN+rVV10": 6.37, "CCSD(T) on a cluster": 6.73, "HSE06-D3(BJ)": 6.6, "rev-vdW-DF2": 6.22, "RPBE": 6.62, "ωB97M-V on a cluster": 6.74}, "agreement": "The slab's 3 methods with dispersion span 0.38 eV, or 6% of r²SCAN+rVV10's value.", "zero_point_term_to_add_eV": {"r²SCAN+rVV10": 0.06}}, {"quantity": "saddle's energy from the gas", "definition": "The energy of the saddle less that of the reactants apart. It's negative where the saddle lies below the gas's level.", "eV": {"r²SCAN+rVV10": 6.24, "CCSD(T) on a cluster": 6.63, "HSE06-D3(BJ)": 6.49, "rev-vdW-DF2": 6.12, "RPBE": 6.65, "ωB97M-V on a cluster": 6.64}, "agreement": "The slab's 3 methods with dispersion agree on the sign, and span 0.37 eV, or 6% of r²SCAN+rVV10's value. RPBE, without dispersion, has the same sign as r²SCAN+rVV10.", "zero_point_term_to_add_eV": {"r²SCAN+rVV10": 0.06}}, {"quantity": "reverse barrier", "definition": "The energy of the saddle less that of the path's end.", "eV": {"r²SCAN+rVV10": 0.86, "CCSD(T) on a cluster": 1.17, "HSE06-D3(BJ)": 1.12, "rev-vdW-DF2": 0.75, "RPBE": 0.65, "ωB97M-V on a cluster": 1.21}, "agreement": "The slab's 3 methods with dispersion span 0.37 eV, or 43% of r²SCAN+rVV10's value.", "zero_point_term_to_add_eV": {"r²SCAN+rVV10": -0.17}}, {"quantity": "largest rise", "definition": "Each method's own largest rise from one state to a later one, between the reactants and the products, among the states that it calculated. In r²SCAN+rVV10 it's from the path's start to the saddle.", "eV": {"r²SCAN+rVV10": 6.37, "CCSD(T) on a cluster": 6.73, "HSE06-D3(BJ)": 6.6, "rev-vdW-DF2": 6.22, "RPBE": 6.65, "ωB97M-V on a cluster": 6.74}, "agreement": "The slab's 3 methods with dispersion span 0.38 eV, or 6% of r²SCAN+rVV10's value.", "zero_point_term_to_add_eV": {"r²SCAN+rVV10": 0.06}}, {"quantity": "adsorption energy", "definition": "The energy of the path's start less that of the reactants apart. It's negative where the gas binds, before it reacts. Only places near the reacting sites were searched.", "eV": {"r²SCAN+rVV10": -0.13, "CCSD(T) on a cluster": -0.1, "HSE06-D3(BJ)": -0.11, "rev-vdW-DF2": -0.1, "RPBE": 0.03, "ωB97M-V on a cluster": -0.1}, "agreement": "The slab's 3 methods with dispersion agree on the sign, and span 0.03 eV, or 23% of r²SCAN+rVV10's value.", "zero_point_term_to_add_eV": {"r²SCAN+rVV10": 0.0}}, {"quantity": "reaction energy", "definition": "The energy of the path's end less that of the reactants apart. It's negative where the step releases energy. The product is the minimum in which this path ends, and may not be the lowest.", "eV": {"r²SCAN+rVV10": 5.38, "CCSD(T) on a cluster": 5.46, "HSE06-D3(BJ)": 5.37, "rev-vdW-DF2": 5.36, "RPBE": 6.0, "ωB97M-V on a cluster": 5.43}, "agreement": "The slab's 3 methods with dispersion agree on the sign, and span 0.02 eV, or 0% of r²SCAN+rVV10's value. RPBE, without dispersion, has the same sign as r²SCAN+rVV10.", "zero_point_term_to_add_eV": {"r²SCAN+rVV10": 0.23}}, {"quantity": "reaction energy to the lowest product found", "definition": "The same equation's energy, to the lowest product of a separate search over sites and conformers, which a learned potential proposed and DFT relaxed. No path to that product was calculated. This case's series take this value. Its route or site: directly. In it C80 is bonded to H130, C52, C96 and C84; C81 is bonded to H113, O129, C77 and C65; O129 is bonded to H131 and C81; H130 is bonded to C80.", "eV": {"r²SCAN+rVV10": 5.3, "HSE06-D3(BJ)": 5.32, "rev-vdW-DF2": 5.26, "RPBE": 5.91}, "agreement": "The slab's 3 methods with dispersion agree on the sign, and span 0.06 eV, or 1% of r²SCAN+rVV10's value. RPBE, without dispersion, has the same sign as r²SCAN+rVV10."}], "rate_constants": {"about": "log₁₀ of rates in s⁻¹ over one saddle at one site, by harmonic transition-state theory. Each takes its method's energies, and r²SCAN+rVV10's quantum vibrations of the atoms that the zero-point terms cover, with those under 50 cm⁻¹ raised to that. The spread is that of the methods with dispersion. It isn't the whole error, since tunnelling, other paths, anharmonic motion and the other atoms' entropy are left out. None is given where a barrier is too low for the theory, or from a molecule that the method binds by under 3kT. They haven't been checked against measurements, and aren't rates of growth or etching.", "tables": [{"of": "From the gas over the saddle. It's for a free site and an ideal gas at 1 Torr, and holds while adsorbed molecules mostly desorb again. None is given where they would mostly fill the site.", "rates": [{"celsius": 25, "log10_per_second": {"r²SCAN+rVV10": -103.7, "CCSD(T) on a cluster": -110.3, "HSE06-D3(BJ)": -108.0, "rev-vdW-DF2": -101.6, "RPBE": -110.6, "ωB97M-V on a cluster": -110.5}, "spread_in_decades": 8.9}, {"celsius": 250, "log10_per_second": {"r²SCAN+rVV10": -57.9, "CCSD(T) on a cluster": -61.7, "HSE06-D3(BJ)": -60.3, "rev-vdW-DF2": -56.7, "RPBE": -61.8, "ωB97M-V on a cluster": -61.8}, "spread_in_decades": 5.1}, {"celsius": 600, "log10_per_second": {"r²SCAN+rVV10": -33.4, "CCSD(T) on a cluster": -35.7, "HSE06-D3(BJ)": -34.9, "rev-vdW-DF2": -32.7, "RPBE": -35.8, "ωB97M-V on a cluster": -35.7}, "spread_in_decades": 3.0}]}, {"of": "From the path's start over the saddle. The molecule can desorb instead, so this doesn't rank gases by how readily they react.", "rates": [{"celsius": 25, "log10_per_second": {"r²SCAN+rVV10": -98.5, "CCSD(T) on a cluster": -104.6, "HSE06-D3(BJ)": -102.4, "rev-vdW-DF2": -95.9, "RPBE": null, "ωB97M-V on a cluster": -104.8}, "spread_in_decades": 8.9}]}, {"of": "Backwards from the path's end over the saddle.", "rates": [{"celsius": 25, "log10_per_second": {"r²SCAN+rVV10": 1.6, "CCSD(T) on a cluster": -3.7, "HSE06-D3(BJ)": -2.8, "rev-vdW-DF2": 3.4, "RPBE": 5.2, "ωB97M-V on a cluster": -4.3}, "spread_in_decades": 7.7}, {"celsius": 250, "log10_per_second": {"r²SCAN+rVV10": 7.0, "CCSD(T) on a cluster": 4.0, "HSE06-D3(BJ)": 4.5, "rev-vdW-DF2": 8.0, "RPBE": 9.0, "ωB97M-V on a cluster": 3.6}, "spread_in_decades": 4.4}, {"celsius": 600, "log10_per_second": {"r²SCAN+rVV10": 9.9, "CCSD(T) on a cluster": 8.1, "HSE06-D3(BJ)": 8.4, "rev-vdW-DF2": 10.5, "RPBE": 11.2, "ωB97M-V on a cluster": 7.9}, "spread_in_decades": 2.6}]}]}, "states": {"about": "All of these are r²SCAN+rVV10's, unless a key names another method. An atom's number is its place in the cell, and a bonded neighbour is any atom within about 1.3 times the sum of the covalent radii, which at a saddle can be a mere contact. Energies count from the surface before the step, with any arriving gas far away. An imaginary wavenumber is from DFT's curvature along a direction that the optimiser's model gave, so its size is roughly a lower limit. Stiff vibrations are the harmonic ones above 1300 cm⁻¹, of the atoms around the reacting bonds alone. A slab's gap and edges are those of the whole thin slab at its k-points, surface states and underside included, so they aren't the material's own. Those points omit Γ, so they can overstate even the slab's gap, and serve only to compare states. Where a molecule has no bound empty level, its LUMO is a state of its box. The dipole is the whole cell's, and is positive where its positive end is on top. Bader's charges are from VASP's smooth valence density, in basins that critic2 found, and in tests lay up to 0.23 e from those of our DFT code (about 6% of Si's, and 10% of H's). ", "in_order": [{"state": "the surface before the step", "is": "a minimum", "lengths_Å": {"C81–C65": 1.53}, "stiff_vibrations_per_cm": [1305, 1318, 1353, 2919, 2921, 2929], "bonded_neighbours_Å": {"C65": "C81 1.53, C86 1.53, C85 1.53, C53 1.55", "C81": "H113 1.11, C80 1.53, C65 1.53, C77 1.53"}, "bader_charges_e": {"C65": 0.01, "C81": 0.02}, "gap_eV": {"r²SCAN+rVV10": 3.38, "HSE06-D3(BJ)": 3.75}, "band_edges_from_the_vacuum_eV": {"r²SCAN+rVV10": {"highest_filled": -3.98, "lowest_empty": -0.59}, "HSE06-D3(BJ)": {"highest_filled": -4.41, "lowest_empty": -0.66}}, "dipole_e_Å": -0.03}, {"state": "the arriving gas", "is": "a molecule of H₂O", "lengths_Å": {"O129–H130": 0.96}, "stiff_vibrations_per_cm": [1629, 3778, 3882], "bonded_neighbours_Å": {"O129": "H130 0.96, H131 0.96", "H130": "O129 0.96"}, "bader_charges_e": {"O129": -1.25, "H130": 0.62}, "homo_lumo_gap_eV": {"r²SCAN+rVV10": 7.19, "HSE06-D3(BJ)": 7.95}}, {"state": "the path's start", "is": "a minimum", "energy_eV": -0.13, "lengths_Å": {"C81–O129": 3.77, "C65–H130": 3.21, "O129–H130": 0.96, "C81–C65": 1.53}, "bonded_neighbours_Å": {"C65": "C86 1.53, C85 1.53, C81 1.53, C53 1.55", "C81": "H113 1.11, C80 1.53, C77 1.53, C65 1.53", "O129": "H131 0.96, H130 0.96", "H130": "O129 0.96"}, "bader_charges_e": {"C65": 0.01, "C81": 0.02, "O129": -1.25, "H130": 0.62, "sum over the atoms from the gas": -0.02}, "gap_eV": {"r²SCAN+rVV10": 3.33, "HSE06-D3(BJ)": 3.73}, "dipole_e_Å": -0.15}, {"state": "the saddle", "is": "a saddle", "energy_eV": 6.24, "lengths_Å": {"C81–O129": 1.95, "C65–H130": 1.08, "O129–H130": 2.03, "C81–C65": 2.37}, "angles_deg": {"H130–O129–C81": 39, "C65–C81–O129": 82, "O129–H130–C65": 131, "C81–C65–H130": 10}, "imaginary_wavenumber_per_cm": 493, "bonded_neighbours_Å": {"C65": "H130 1.08, C85 1.49, C86 1.49, C53 1.51", "C81": "H113 1.07, H130 1.32, C77 1.52, C80 1.52", "O129": "H131 0.97", "H130": "C65 1.08, C81 1.32"}, "bader_charges_e": {"C65": 0.0, "C81": 0.1, "O129": -1.07, "H130": 0.02, "sum over the atoms from the gas": -0.51}, "gap_eV": {"r²SCAN+rVV10": 2.49, "HSE06-D3(BJ)": 3.39}, "dipole_e_Å": -0.45}, {"state": "the path's end", "is": "a minimum", "energy_eV": 5.38, "lengths_Å": {"C81–O129": 1.42, "C65–H130": 1.03, "O129–H130": 2.06, "C81–C65": 2.5}, "bonded_neighbours_Å": {"C65": "H130 1.03, C53 1.50, C86 1.50, C85 1.50", "C81": "H113 1.08, O129 1.42, C80 1.60, C77 1.60", "O129": "H131 0.96, C81 1.42", "H130": "C65 1.03"}, "bader_charges_e": {"C65": 0.01, "C81": 0.54, "O129": -1.19, "H130": -0.01, "sum over the atoms from the gas": -0.57}, "gap_eV": {"r²SCAN+rVV10": 3.41, "HSE06-D3(BJ)": 3.8}, "dipole_e_Å": -0.21}]}, "structures": {"about": "Positions in Å of the reacting groups and the atoms that hold them, with the vacuum along +z. The minima and saddles are r²SCAN+rVV10's. The slab is periodic in its plane, so two bonded atoms may be printed a cell apart.", "the path's start": "C53 2.52 5.81 9.67; C65 2.51 5.81 11.21; C77 0.00 5.81 11.21; C80 1.26 3.63 11.21; C81 1.26 5.08 11.70; C85 3.77 5.08 11.70; C86 2.52 7.26 11.70; H113 1.24 5.07 12.81; O129 2.09 5.69 15.33; H130 2.39 5.80 14.42; H131 2.82 6.03 15.86", "the saddle": "C53 2.53 5.82 9.66; C65 2.70 5.91 11.17; C77 -0.07 5.78 11.29; C80 1.20 3.58 11.29; C81 0.80 4.82 12.08; C85 3.84 5.11 11.68; C86 2.57 7.31 11.68; H113 0.27 4.51 12.96; O129 1.67 5.32 13.75; H130 1.91 5.46 11.75; H131 2.51 5.80 13.78", "the path's end": "C53 2.56 5.84 9.63; C65 2.67 5.90 11.13; C77 -0.09 5.78 11.37; C80 1.19 3.57 11.37; C81 0.75 4.79 12.30; C85 3.82 5.10 11.67; C86 2.55 7.30 11.67; H113 0.01 4.36 12.95; O129 1.54 5.24 13.40; H130 1.80 5.39 11.36; H131 2.33 5.70 13.13"}, "run_times": ["search for the step's paths with the learned potential PET-MAD and D3(BJ), 2 runs (131 atoms): 5,517 to 13,825 s each on 16 vCPUs (AMD EPYC).", "starts for a second search with the learned potential PET-MAD and D3(BJ), 2 runs (131 atoms): 404 to 419 s each on 8 vCPUs (AMD EPYC).", "searches for saddles and their ends with a learned potential, and not DFT, 2 runs (131 atoms): 58 to 62 s each on one shared H100.", "search for the lowest product with the learned potential PET-MAD and D3(BJ) (131 atoms): 299 s on 16 vCPUs (AMD EPYC).", "first guesses at the step's saddles with the learned potential PET-MAD and D3(BJ) (131 atoms): 359 s on 16 vCPUs (AMD EPYC).", "relaxations with a learned potential, and not DFT (131 atoms): 27 s on one shared H100.", "checks of the proposed structures with the learned potential PET-MAD and D3(BJ) (131 atoms): 18 s on 8 vCPUs (AMD EPYC).", "single points of a molecule or a capped cluster in HSE06-D3(BJ), ωB97M-V, r²SCAN+rVV10, in a triple-zeta basis, in PySCF, 5 runs (3 to 26 atoms): 12 to 225 s each on 8 vCPUs (AMD EPYC).", "CCSD(T) of a molecule or a capped cluster in a triple-zeta basis, with MP2 in a quadruple-zeta one, in PySCF, 2 runs (3 to 23 atoms): 6 to 274 s each on 8 vCPUs (AMD EPYC).", "CCSD(T) of a molecule or a capped cluster in a triple-zeta basis, with MP2 in a quadruple-zeta one, in PySCF, 3 runs (26 atoms): 431 to 555 s each on 16 vCPUs (AMD EPYC, Intel Xeon)."]}